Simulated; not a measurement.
{"step": "CH4* → CH3* + H*", "covered_by": "CH3*, 8 in the cell, or 6.8 a nm²", "face": "CoSi(100)", "about": "Part of a network of reactions for the thermal atomic layer deposition of CoSi on itself. The slab was cut from the crystal at rev-vdW-DF2's lattice (a = 4.419 Å), and is 7.5 Å thick, with its lowest 50% of atoms held and Co and Si outermost. In rev-vdW-DF2 it had the lowest surface energy, by only 1 to 3%, of 29 endings of 6 low-index faces that aren't polar, each in its smallest cell, at chemical potentials midway between those of the film's equilibria with its two neighbouring solids. In rev-vdW-DF2's tests of this slab with Cl, CO and an adatom, a finer k-mesh than the energies' moved an energy of adsorption by up to 0.008 eV (0.5%), a wider cell (where the site was the same) by 0.005 eV (0.3%), and more held layers by 0.01 eV (0.7%), where the percentages are of those energies' mean size. The clean slab has no moment in rev-vdW-DF2, but r²SCAN+rVV10 has a magnetic state that is 20 meV an atom lower, which isn't used.", "method": "Plane-wave PAW DFT in our DFT code. rev-vdW-DF2 made the structures and vibrations, from starts that learned potentials proposed, and r²SCAN+rVV10, optB88-vdW and RPBE are single points on those structures. optB88-vdW is close kin to rev-vdW-DF2, so their agreement shows little. RPBE has no dispersion, so it binds large fragments too weakly, to the slab and to each other. A star marks what is adsorbed. Energies are electronic, with no zero-point energy unless they say so. PET-MAD ran with D3 dispersion. The slab is Co48Si48, with its lowest 48 atoms held, in a cell of 1.17 nm² by 25 Å, with a dipole correction. Its k-mesh is 2×2 shifted for structures and 3×3 for energies, which are extrapolated from a Gaussian smearing of 0.2 eV. Each energy had a search for lower electronic states. rev-vdW-DF2's also tested for a magnet, and the other methods have spin only where it found one. In a bond or a structure the slab's atoms are marked (s) and the layer's (l), and z is from the slab's highest atom under the layer alone. Atoms count as bonded within 1.22 times the sum of their covalent radii plus 0.1 Å, and hollows of different stacking aren't told apart. Wavenumbers are with the slab held still, so by the reduced mass the stretch of a bond to one of its atoms is too low, by up to about half where that atom is much the lighter. The layer is held still too, so the stretch of a heavy atom's bond to one of its light atoms can be several times too low. The layer's copies are spectators, and whatever the equation names is added to them. Every structure has that same count, which stay whole on the slab but are arranged anew, and its energy is taken against the layer alone, as its own search arranged it, which needn't be the lowest way. What is added can squeeze the spectators into the rest of a small cell, which can cost more than on a wide face at this coverage. Only a metal atom that is added, bare or in a complex, may bond to spectators, and not if one of its ligands is their like. Any other bond to one counts as another species, and so as another step. Whether such a layer would form, or last at a process's temperature, isn't tested here. Each reactant and product is at its lowest found, in a cell of its own with the whole layer.", "the_layer_alone_in_rev-vdW-DF2": {"copies_by_their_bonds": {"C to 1 Co and 1 Si; H to 1 Co": 4, "C to 1 Co": 2, "C to 1 Si": 2}}, "search": "The learned potential PET-MAD began 18 scans and 40 guesses with the bonds half made, tried tops in 80 further arrangements of the spectators, and refined the lowest. DFT tried 3 of its lowest paths, and a lower one may exist. Moves between sites, of the spectators too, are taken to be faster than the step.", "known_errors": ["Against 15 barriers of small molecules on Ru, Rh, Ir and NiAl, derived from measurements (three are those of functionals that match molecular beams, one of them RPBE), the mean absolute error was 0.41 eV (46% of the mean size) in rev-vdW-DF2, 0.50 (55%) in r²SCAN+rVV10, 0.35 (39%) in optB88-vdW and 0.16 (18%) in RPBE. On average rev-vdW-DF2 put the 7 from the gas 0.56 eV (77%) too low, the 5 splittings on the surface 0.29 eV (31%) too low and the 3 recombinations 0.28 eV (22%) too high. In rev-vdW-DF2, 29 differences between them of over 0.2 eV (0.87 on average) were 58% off, and 86% had the right sign. So rev-vdW-DF2 missed our pass mark (0.2 eV and 25%, with differences under 50% off and 85% right in sign). RPBE met it. Trends between faces are barely tested. No measured case had a halogen, a precursor or a large ligand, or was on Mo or a silicide.", "That check is of clean faces. Among spectators only two values were checked, water's binding among O on Ru and CO's barrier to burning among O on Rh (with 0.44 of a layer, against the measured 0.5), and the mean absolute error was 0.18 eV (20% of the mean size) in rev-vdW-DF2, 0.33 (37%) in r²SCAN+rVV10, 0.18 (21%) in optB88-vdW and 0.27 (30%) in RPBE. These are too few for a pass.", "A lower arrangement may exist. A fragment that is no step's reactant has seldom had such a start.", "Of 161 random states and tops on covered faces, a search twice as long from another seed found one lower by over 0.1 eV for 29 (18%), by 1.12 eV at most, and only a higher one for 25. It found one for 1 of the 2 that had none.", "In 14 random cases with no spin in the narrower cells, VASP's r²SCAN+rVV10 gave the saddles' heights over their two ends within 0.008 eV of this program's on average (1.0% of their mean size), and 0.04 eV at worst."], "outcome": "The top is a saddle that was converged on DFT's forces, with a negative curvature along its mode. DFT relaxations from its two sides gave the structures before and after it. Those could stop at 0.05 eV/Å, so either may be a shelf and no true minimum.", "top_above_the_reactants_eV": {"covered": {"rev-vdW-DF2": 1.05, "r²SCAN+rVV10": 1.05, "optB88-vdW": 1.12, "RPBE": 1.45, "range": "0.40 eV, 34% of their mean size (0.07 eV without RPBE)"}, "clean": {"rev-vdW-DF2": 0.68, "r²SCAN+rVV10": 0.67, "optB88-vdW": 0.75, "RPBE": 0.81}}, "top_above_the_free_molecule_eV": {"covered": {"rev-vdW-DF2": 0.87, "r²SCAN+rVV10": 0.85, "optB88-vdW": 0.87, "RPBE": 1.59, "range": "0.74 eV, 71% of their mean size (0.02 eV without RPBE)", "signs": "agree"}, "clean": {"rev-vdW-DF2": 0.46, "r²SCAN+rVV10": 0.38, "optB88-vdW": 0.51, "RPBE": 0.95}}, "top_above_the_products_eV": {"covered": {"rev-vdW-DF2": 0.2, "r²SCAN+rVV10": 0.18, "optB88-vdW": 0.22, "RPBE": 0.18, "range": "0.04 eV, 21% of their mean size (0.04 eV without RPBE)"}, "clean": {"rev-vdW-DF2": 0.52, "r²SCAN+rVV10": 0.59, "optB88-vdW": 0.52, "RPBE": 0.47}}, "reaction_energy_eV": {"covered": {"rev-vdW-DF2": 0.85, "r²SCAN+rVV10": 0.87, "optB88-vdW": 0.89, "RPBE": 1.27, "range": "0.42 eV, 43% of their mean size (0.04 eV without RPBE)", "signs": "agree"}, "clean": {"rev-vdW-DF2": 0.16, "r²SCAN+rVV10": 0.09, "optB88-vdW": 0.22, "RPBE": 0.34}}, "rise_of_the_top_from_the_clean_face_eV": {"rev-vdW-DF2": 0.41, "r²SCAN+rVV10": 0.47, "optB88-vdW": 0.37, "RPBE": 0.64, "range": "0.27 eV, 57% of their mean size (0.10 eV without RPBE)", "signs": "agree"}, "rates": {"about": "By transition-state theory, at kT/h over the highest in free energy of the top and the two sides, with no tunnelling, diffusion or count of equivalent paths. Where two fragments meet, a constant is per site, and is to be multiplied by both coverages. The adsorbate's atoms vibrate harmonically on a rigid slab, with imaginary modes and those under 50 cm⁻¹ raised to that, which understates the entropy of what is loosely bound. They leave out the layer's own vibrations and the entropy of its arrangements.", "°C": [200, 300, 400], "forward": {"rev-vdW-DF2_zero_point_change_to_the_top_eV": -0.09, "rev-vdW-DF2_prefactor_over_the_top_at_300_°C_per_s": "2.4e+10", "log10_rate_constant_per_s": {"rev-vdW-DF2": [0.2, 1.9, 3.2], "r²SCAN+rVV10": [0.2, 1.9, 3.1], "optB88-vdW": [-0.5, 1.3, 2.7], "RPBE": [-4.1, -1.6, 0.2], "range": [4.3, 3.5, 3.0], "range_without_RPBE": [0.7, 0.6, 0.5]}}, "backward": {"rev-vdW-DF2_zero_point_change_to_the_top_eV": 0.01, "rev-vdW-DF2_prefactor_over_the_top_at_300_°C_per_s": "1.2e+13", "log10_rate_constant_per_s": {"rev-vdW-DF2": [10.8, 11.2, 11.6], "r²SCAN+rVV10": [10.9, 11.4, 11.7], "optB88-vdW": [10.5, 11.0, 11.4], "RPBE": [11.0, 11.4, 11.7], "range": [0.5, 0.4, 0.3], "range_without_RPBE": [0.4, 0.4, 0.3]}}, "from_the_gas": {"about": "Of an ideal gas that is trapped at every collision, and then either leaves or takes this step, on 15 sites a nm². It assumes a free way to where the path begins, which may be a ready hole in the layer, so the real chance may be orders of magnitude lower.", "collisions_per_site_and_s_at_10_Pa": [20000.0, 18000.0, 17000.0], "log10_chance_per_collision_if_the_way_in_is_free": {"rev-vdW-DF2": [-11.5, -9.9, -8.7], "r²SCAN+rVV10": [-11.3, -9.7, -8.6], "optB88-vdW": [-11.6, -9.9, -8.8], "RPBE": [-19.1, -16.2, -14.1], "range": [7.8, 6.5, 5.5], "range_without_RPBE": [0.3, 0.2, 0.2]}}}, "in_rev-vdW-DF2": {"apart": {"CH4*": "it lies clear of the slab", "CH3*": "C to 1 Co and 1 Si; H to 1 Co", "H*": "H to 2 Co"}, "along_the_path": {"before": {"eV_against_the_top_on_the_structures_mesh": -0.91, "parting_C1–H5_Å": 1.1, "bonded": "it lies clear of the slab"}, "top": {"eV_against_the_top_on_the_structures_mesh": 0.0, "parting_C1–H5_Å": 1.66, "bonded": "C to 1 Co; H to 1 Co"}, "after": {"eV_against_the_top_on_the_structures_mesh": -0.3, "parting_C1–H5_Å": 2.33, "bonded": "C to 1 Co; H to 2 Co"}}, "at_the_top": {"bonds_to_the_slab_Å": {"C1–Co(s)": [2.08], "H5–Co(s)": [1.5]}, "own_bonds_Å": {"C1–H2": 1.1, "C1–H3": 1.1, "C1–H4": 1.1}, "bader_charge_e": -0.24, "bader_charges_e": {"C1": -0.19, "H2": 0.01, "H3": 0.0, "H4": 0.0, "H5": -0.06}, "work_function_eV": {"the_layer_alone": 4.32, "with_it": 4.38}, "wavenumbers_cm-1": "892i 193 214 339 417 426 731 831 1182 1410 1426 1931 2943 3018 3046", "to_the_nearest_spectators_Å": ["H4–H(l) 2.02", "H2–H(l) 2.15", "H2–H(l) 2.80"], "structure_Å": "C1 0.00 0.00 1.80; H2 -0.92 -0.44 2.21; H3 -0.02 1.10 1.86; H4 0.83 -0.36 2.42; H5 0.98 -0.75 0.70; Co(s) -0.16 -0.43 -0.23; H(l) 2.63 0.53 2.19; H(l) -2.15 1.33 2.19; H(l) -3.20 -2.02 1.85"}}, "notes": ["In RPBE the reactant lies above the free molecule at this structure, so barriers and rates from that state mean little there."], "run_times": ["a search for a fragment's layers with the learned potential PET-MAD (168 atoms): 8,293 s on 16 vCPUs (AMD EPYC).", "anneals by molecular dynamics, and relaxations with a learned potential, and not DFT (128 atoms): 125 s on one shared H100.", "relaxations with a learned potential, and not DFT (128 atoms): 2 s on one shared H100.", "rev-vdW-DF2 relaxation of a slab in our DFT code, 4 runs (128 atoms): 115 to 159 s each on 16 vCPUs (AMD EPYC).", "rev-vdW-DF2 single point on a slab in our DFT code, with a search for lower electronic states, 3 runs (128 to 133 atoms): 27 to 776 s each on 16 vCPUs (AMD EPYC).", "a search for a fragment's poses with the learned potential PET-MAD (101 atoms): 212 s on 16 vCPUs (AMD EPYC).", "a search for a step's saddles with the learned potential PET-MAD, 2 runs (101 to 133 atoms): 743 to 2,704 s each on 16 vCPUs (AMD EPYC, Intel Xeon).", "a search for a fragment's poses among spectators with the learned potential PET-MAD (133 atoms): 995 s on 16 vCPUs (Intel Xeon).", "rev-vdW-DF2 search for a saddle and its ends in our DFT code, with the learned potential PET-MAD choosing the steps (133 atoms): 653 s on 16 vCPUs (AMD EPYC).", "r²SCAN+rVV10 single point on a slab in our DFT code, with a search for lower electronic states, 2 runs (128 to 133 atoms): 182 to 427 s each on 16 vCPUs (AMD EPYC, Intel Xeon).", "optB88-vdW single point on a slab in our DFT code, with a search for lower electronic states, 2 runs (128 to 133 atoms): 59 to 161 s each on 16 vCPUs (AMD EPYC, Intel Xeon).", "RPBE single point on a slab in our DFT code, with a search for lower electronic states, 2 runs (128 to 133 atoms): 55 to 68 s each on 16 vCPUs (AMD EPYC, Intel Xeon).", "rev-vdW-DF2 force constants of an adsorbate by finite differences in our DFT code (133 atoms): 1,492 s on 16 vCPUs (Intel Xeon)."]}